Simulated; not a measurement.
{"material": "amorphous Ta₆₀Nb₄₀ oxide", "nominal_atomic_percent": {"Nb": 11.43, "O": 71.43, "Ta": 17.14}, "how_its_cells_were_made": "The learned potential PET-MAD-S 1.6 cooled 6 melts of about 98 atoms (starting temperature 4100 to 4300 K) at 89 to 95 K/ps, with its pressure corrected to DFT's, to 45% of their starting temperature, and then to 300 K in a few ps. VASP, in r²SCAN+rVV10 without spin, then relaxed each glass's atoms and volume at 0 K. Springs kept the hot anions from pairing. So fast a quench leaves more disorder than a real glass has, and the composition may really crystallise or unmix.", "cell": "Number 5 of 6. One cell's values scatter about the glass's.", "atoms_in_the_cell": {"Nb": 11, "O": 70, "Ta": 17}, "structure": {"method": "A learned potential's quench, last relaxed in r²SCAN+rVV10 by our DFT code.", "cubic_cell_side_angstrom": 11.22, "positions_angstrom": {"Nb": [[2.94, 4.84, 4.46], [10.75, 0.15, 3.47], [11.03, 7.0, 0.11], [4.64, 0.62, 6.48], [8.18, 3.84, 5.47], [7.57, 7.33, 3.91], [6.53, 9.4, 10.33], [2.16, 9.65, 1.32], [9.02, 0.69, 0.14], [1.44, 4.08, 1.68], [9.56, 3.84, 1.9]], "O": [[8.22, 6.7, 9.52], [3.36, 8.17, 0.97], [1.22, 2.89, 6.08], [3.78, 5.37, 6.08], [3.1, 6.83, 8.35], [2.65, 9.04, 6.49], [3.14, 8.89, 3.36], [2.6, 3.77, 8.15], [5.39, 1.71, 7.93], [8.51, 8.78, 6.88], [10.28, 7.01, 7.03], [6.3, 4.2, 5.19], [7.6, 2.21, 4.64], [8.08, 3.49, 7.36], [5.64, 5.28, 7.77], [9.45, 5.25, 0.65], [10.8, 2.03, 3.5], [6.32, 10.89, 6.06], [10.55, 11.19, 10.61], [7.61, 10.77, 0.24], [8.01, 9.3, 9.25], [5.51, 6.82, 4.13], [3.86, 10.71, 4.85], [11.01, 2.57, 8.29], [5.26, 8.52, 9.24], [4.23, 4.96, 10.18], [5.95, 3.2, 2.01], [0.78, 8.63, 0.24], [7.57, 6.68, 2.2], [4.35, 3.98, 3.75], [4.85, 5.86, 1.5], [10.78, 6.74, 9.58], [0.75, 8.14, 4.86], [9.83, 0.03, 1.9], [7.44, 9.11, 4.37], [6.78, 4.92, 0.02], [2.81, 1.56, 9.44], [0.94, 10.08, 2.73], [11.01, 4.6, 2.97], [5.56, 8.88, 2.51], [2.81, 1.09, 6.75], [8.68, 1.66, 9.63], [10.67, 9.16, 8.87], [8.76, 2.31, 1.14], [1.08, 5.76, 0.9], [9.45, 10.75, 4.63], [8.44, 4.17, 3.31], [9.5, 7.22, 4.09], [6.58, 7.93, 0.22], [2.86, 6.27, 3.28], [5.21, 2.48, 10.67], [5.23, 10.85, 10.51], [4.76, 2.0, 5.23], [1.89, 10.89, 11.21], [1.82, 3.46, 3.59], [7.56, 6.27, 5.62], [0.18, 3.04, 0.92], [8.8, 0.39, 7.13], [3.61, 10.95, 1.83], [9.83, 2.54, 5.83], [0.94, 11.08, 4.98], [1.02, 5.34, 5.21], [5.84, 0.76, 3.2], [0.88, 0.27, 8.3], [5.1, 7.82, 6.7], [4.3, 10.61, 8.02], [9.39, 7.75, 0.53], [9.87, 4.88, 5.36], [2.32, 9.19, 9.23], [3.18, 3.71, 1.1]], "Ta": [[0.02, 3.48, 4.82], [10.83, 6.69, 5.31], [3.73, 8.71, 8.09], [4.31, 7.33, 2.43], [9.25, 2.07, 7.88], [5.65, 6.19, 6.07], [4.77, 10.47, 3.16], [0.78, 10.29, 9.67], [7.83, 6.45, 0.2], [1.66, 2.09, 7.85], [2.02, 9.58, 4.84], [5.89, 2.67, 3.85], [9.32, 7.93, 8.51], [4.6, 1.12, 9.55], [3.84, 5.16, 8.41], [5.07, 4.08, 0.55], [8.09, 10.29, 5.91]]}}, "density": {"method": "The volume that VASP's r²SCAN+rVV10 gave after the learned potential's quench.", "known_error": "It was 4% from the measured density (root mean square) in 45 oxide glasses and dense films.", "g_per_cm3": 6.13}, "thermal_conductivity": {"method": "Calculated by the harmonic theory of Allen and Feldman, in r²SCAN+rVV10 without spin, by our plane-wave PAW DFT code. That relaxed the cell's atoms again at its volume, to 0.003 eV/Å, and found its force constants by perturbation theory, at 500 eV and Γ. They were interpolated to 4×4×4 wavevectors, with the long-ranged forces of the Born charges. A mode's diffusivity sums its couplings to the others by the heat flux, and we gave that sum's delta function a Gaussian's standard deviation of 1.1 meV, which is four spacings of the lower half of the modes. The modes have Bose–Einstein statistics, and the structure is frozen at every temperature. Anharmonicity, the long free paths of sound waves, any electrons' heat and a film's interfaces are left out.", "known_error": "It usually reads low, and it failed its check on films. For about 55 bulk oxide glasses at room temperature, it gave a median 0.8 of the measured value, and 0.65 to 1.1 for eight in ten. About a quarter of those were measured as diffusivities, which we multiplied by our own heat capacities. For 19 oxide and nitride films the median was 0.8 too, but that range was 0.5 to 1.6, and it predicted the changes between one laboratory's films no better than assuming none. In–Zn and In–Ga–Zn oxides read 0.45 to 0.75, and no oxide of Hf or Zr could be checked. Other temperatures are nearly unchecked, and the cold values can be much lower still, as Si₃N₄'s was at 100 K.", "at_300_k_w_per_m_k": 0.734, "along_x_y_and_z_at_300_k_w_per_m_k": [0.83, 0.668, 0.704], "by_temperature_w_per_m_k": {"100 K": 0.406, "150 K": 0.539, "200 K": 0.627, "250 K": 0.689, "300 K": 0.734, "400 K": 0.792, "500 K": 0.826, "600 K": 0.847}}, "dielectric_response": {"method": "Perturbation theory in r²SCAN+rVV10 by our DFT code, on a shifted 2×2×2 mesh, with the ions' part from the harmonic modes at Γ. One soft mode can dominate that part in a cell.", "known_error": "These weren't themselves checked against measurements. In 356 oxide cells both constants were a median 2% above those of a method in VASP, whose static constant erred by about 25% against measured oxides. That one was 1.6 to 1.8 times too high for five of nine films with much La or Zr, and only 0.4 to 0.6 of the four highest measured constants, those of Nb₂O₅, SrTa₂O₆, LaLuO₃ and a bismuth borate.", "electronic_dielectric_constant": 4.38, "static_dielectric_constant": 22.3, "mean_born_charges_e": {"Nb": 6.02, "O": -2.55, "Ta": 6.61}}, "run_times": ["r²SCAN+rVV10 relaxation, perturbation theory with a field and Allen–Feldman sums in our DFT code (98 atoms): 533 s on 16 vCPUs (AMD EPYC)."]}